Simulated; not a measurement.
{"formula": "YMgGaS4", "space_group": "Imma", "property": "spin–orbit splittings at the band edges", "method": {"name": "r²SCAN with spin–orbit coupling", "program": "dft", "known_error": "In our tests on 11 semiconductors with no atom heavier than tellurium, r²SCAN's split-off energies were typically 5% under the measured ones (in Carrier and Wei, arXiv:cond-mat/0403409), while its gaps are usually too narrow, and its spin splittings have had only one test against measurement (Sakano et al., arXiv:1205.3005)."}, "notes": ["The bands, and so the gap, were made self-consistent with spin–orbit coupling, with no atom moved.", "The crystal has an inversion, which with time reversal keeps every level twofold, so no band's spins are split."], "values": {"r²SCAN_gap_without_the_coupling_eV": 0.84, "r²SCAN_gap_with_the_coupling_eV": 0.82, "valence_top_at": "Γ", "conduction_bottom_at": "Γ", "valence_split_off_energy_eV": 0.091, "valence_spin_splitting_meV": 0, "valence_spin_splitting_coefficient_α_eV_Å": 0, "conduction_spin_splitting_meV": 0, "conduction_spin_splitting_coefficient_α_eV_Å": 0}, "structure": {"cell": {"a": 7.557, "b": 7.541, "c": 10.639}, "sites": [["Y", "4c", 0.25, 0.25, 0.25], ["Mg", "4a", 0, 0, 0], ["Ga", "4e", 0, 0.25, 0.6199], ["S", "8h", 0, 0.0055, 0.7533], ["S", "8i", 0.2413, 0.25, 0.9958]], "relaxed_in": "r²SCAN", "starting_structure": "a calculated one from the Alexandria database"}, "ground_state": {"method": "r²SCAN", "program": "dft", "energy_above_hull_meV_per_atom": 70, "magnetic_order": "none"}, "notes_on_the_results": {"notes": ["Without the coupling, the valence edge at Γ has three levels within 64 meV. With it, the second pair of levels there lies 31 meV lower than the first, and the third 119 meV lower. That fits one threefold level which the crystal field has split, with a split-off energy of 91 meV, though the levels' orbitals weren't examined.", "Without the coupling, the conduction edge isn't a threefold level that lies clear of the other bands, so it gets no split-off energy.", "The remaining notes are on the crystal's structure and ground state.", "At its size, the gap in r²SCAN is typically 20 to 40% too narrow, by our tests, and can be under half the real one."]}, "run_times": {"this_property": ["r²SCAN+SOC single point with band energies (14 atoms, 48 k-points, with a search for the band edges over many further k-points): 17 s on 16 vCPUs (AMD EPYC)."]}}